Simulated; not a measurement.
{"formula": "TaNb4Ni4P4", "space_group": "I4/m", "property": "relaxed structure and formation energy", "method": {"name": "r²SCAN", "program": "dft", "known_error": "On compounds other than oxides and halides in our tests, it missed measured formation enthalpies by 0.06 eV per atom and volumes by 1.6% on average. Its competing phases and elements may have used any of our builds. Put on one zero, their energies agreed within 0.13 meV per atom in nine of ten, but about one magnetic run in fifty ended in another state."}, "notes": ["A learned potential took the relaxation's first steps, and DFT finished it. No distortion of lower symmetry was looked for, except any that an order of spins or orbitals brings, so the crystal may be unstable against one.", "The values with spin–orbit coupling rest on a further run, with no atom moved. All the others leave it out.", "The hull is built from a list of measured and predicted phases of these elements, in the same method. Most of those were relaxed by a learned potential and then loosely by DFT, which in a few left the potential's cell as it was.", "In our tests the cohesive energies of 22 transition metals missed by 0.4 eV per atom on average, and a compound carries its elements' errors in proportion.", "The states at the Fermi level are averaged over about 0.1 eV.", "Our list of phases has no other structure of this formula, so none was compared."], "structure": {"cell": {"a": 9.921, "c": 3.51}, "sites": [["Ta", "2a", 0, 0, 0], ["Nb", "8h", 0.3057, 0.3688, 0], ["Ni", "8h", 0.1098, 0.5843, 0], ["P", "8h", 0.0548, 0.2605, 0]], "relaxed_in": "r²SCAN", "before_relaxation": {"source": "a calculated one, made by putting other elements into a structure from the Materials Project or the Crystallography Open Database and relaxing it with the learned potential PET-OMat", "space_group": "I4/m", "cell": {"a": 9.972, "c": 3.533}, "sites": [["Ta", "2a", 0, 0, 0], ["Nb", "8h", 0.3043, 0.3676, 0], ["Ni", "8h", 0.1092, 0.5842, 0], ["P", "8h", 0.055, 0.2595, 0]]}}, "values": {"formation_energy_eV_per_atom": -0.919, "energy_above_hull_meV_per_atom": 0, "cohesive_energy_eV_per_atom": 5.98, "band_gap_eV": 0.0, "states_at_fermi_level_per_eV_per_atom": 0.4, "unenhanced_sommerfeld_coefficient_mJ_per_K2_per_mol_of_atoms": 0.95, "density_g_per_cm3": 8.76, "volume_Å3_per_atom": 13.29, "magnetic_order": "none", "formation_energy_with_spin_orbit_eV_per_atom": -0.918, "band_gap_with_spin_orbit_eV": 0.0, "states_at_fermi_level_with_spin_orbit_per_eV_per_atom": 0.41, "dimensions_of_bonding": 3, "is_polar": false, "nearest_neighbours_Å": {"Ni–P": 2.2, "Nb–P": 2.58, "Ta–P": 2.64}, "neighbours": {"Ta": "4 P at 2.64 Å, 8 Nb at 2.91 Å and 2 Ta at 3.51 Å", "Nb": "5 P (2 at 2.58, 2 at 2.63 and 1 at 2.71 Å), 4 Ni (1 at 2.79, 2 at 2.82 and 1 at 2.89 Å), 2 Ta at 2.91 Å and 6 Nb (2 at 3.14, 2 at 3.29 and 2 at 3.51 Å)", "Ni": "3 P (2 at 2.20 and 1 at 2.24 Å), 5 Ni (4 at 2.62 and 1 at 2.75 Å) and 4 Nb (1 at 2.79, 2 at 2.82 and 1 at 2.89 Å)", "P": "3 Ni (2 at 2.20 and 1 at 2.24 Å), 5 Nb (2 at 2.58, 2 at 2.63 and 1 at 2.71 Å) and 1 Ta at 2.64 Å"}, "lowest_mixture_of_other_formulas": [{"formula": "Nb5Ni4P4", "space_group": "I4/m", "share_of_atoms": 0.8, "formation_energy_eV_per_atom": -0.927, "structure_is_from": "the Materials Project"}, {"formula": "Ta5Ni4P4", "space_group": "I4/m", "share_of_atoms": 0.2, "formation_energy_eV_per_atom": -0.843, "structure_is_from": "the Materials Project"}], "energy_above_that_mixture_meV_per_atom": -9}, "notes_on_the_results": {"notes": ["Through its 4 P, Ta shares edges with 8 Nb, and corners with 4 Nb and 12 Ni. Through its 5 P, Nb shares edges with 2 Ta, 6 Nb and 4 Ni, and corners with 1 Ta, 8 Nb (Nb–P–Nb 135 to 138°) and 7 Ni. Through its 3 P, Ni shares edges with 4 Nb, and corners with 3 Ta, 7 Nb and 6 Ni (Ni–P–Ni 72 to 106°).", "The formation energy is relative to bcc Ta, bcc Nb, ferromagnetic fcc Ni and black P (measured enthalpies usually start from red P or else from white P, which lies higher).", "No lower state came from starting with parallel or opposed spins."]}, "run_times": {"relaxation_and_ground_state": ["r²SCAN single point, 12 runs: from 5 s (13 atoms, 192 k-points, light settings) to 2.9 min (26 atoms, 96 k-points, spin-polarised, light settings) on 4 vCPUs, summing to 8.8 min.", "r²SCAN relaxation (13 atoms, 324 k-points, 5 steps): 22 s on 4 vCPUs (Intel Xeon 6975P-C).", "r²SCAN single point with band energies (13 atoms, 324 k-points, bands at 180 k-points): 27 s on 4 vCPUs (AMD EPYC 9R45).", "r²SCAN single point with density of states (13 atoms, 135 k-points, 1,080-point k-mesh for the density of states): 17 s on 4 vCPUs (Intel Xeon 6975P-C).", "r²SCAN+SOC single point with density of states (13 atoms, 135 k-points, 1,080-point k-mesh for the density of states): 3 s on one H100 GPU.", "Together these used 40 vCPU-minutes and 3 s of an H100."]}}